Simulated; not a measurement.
{"formula": "Zr2Ni9Zn", "space_group": "P4/mmm", "property": "optical response and colour of a metal", "method": {"name": "r²SCAN", "program": "dft", "known_error": "In our tests on 21 metals, its reflectance near 633 nm missed the measured one by 4 percentage points in the median, but by 19 to 28 in copper, TiN and AuAl₂, and in an earlier test by 38 in VN."}, "notes": ["The spectrum is that of independent particles, without local fields or spin–orbit coupling. The free electrons' damping isn't calculated, but taken as 0.1 eV. The transitions between bands are smeared by 0.1 eV, and their lifetimes, which would smooth peaks and dips, are left out.", "A reflectance is a flat surface's at normal incidence, and the colour is that of its mirror reflection in daylight. They and ε are means over polarisations. The film is free-standing and has that mean ε, and the sunlight is AM1.5G. The sphere is far smaller than the wavelength, and a value for a range is a mean over photon energy.", "These are the figures of the magnetic order that is given, and can change much with that order. The plasma energy and colour can be far off if the moments are false.", "The lowest plasmon is taken as the first energy at which ε₁ rises through zero with an ε₂ under 2, or under 5 if that zero is sharp. The strongest peak of energy loss can lie far higher. Over 8 eV ε₁ often grazes zero, so the plasmon can be many eV wide, and another zero could have counted. Its energy hasn't been tested against measurement.", "The remaining notes are on the crystal's structure and ground state.", "r²SCAN can give a metal moments that are too large, or that the real one lacks, and can choose the wrong order."], "caution": "The crystal's structure or ground state is in some doubt; see the notes after the results.", "values": {"unscreened_plasma_energy_of_free_electrons_eV": 2.77, "least_unscreened_plasma_energy_over_polarisations_eV": 2.43, "polarisation_of_plasmon_and_onset": "across c", "lowest_plasmon_eV": 15.09, "interband_onset_eV": null, "reflectance_percent": {"450 nm": 62, "550 nm": 61, "633 nm": 66, "650 nm": 66}, "permittivity_at_633_nm": {"ε1": -5.9, "ε2": 36}, "interband_ε2": {"0.5 eV": 34, "0.75 eV": 26, "1 eV": 29, "1.25 eV": 41, "1.5 eV": 53, "2 eV": 34, "3 eV": 19, "5 eV": 7.7}, "plasmonic_quality_−ε1/ε2_at_633_nm": 0.16, "colour_CIELAB": {"L*": 83, "a*": 2, "b*": 1, "C*": 2}, "sunlight_absorbed_by_an_opaque_piece_percent": 38, "daylight_through_a_10_nm_film_percent": 14, "width_of_hyperbolic_range_eV": 0.0, "absorption_of_a_small_sphere_in_water_um2_per_um3": {"400 to 700 nm": 10, "700 to 1350 nm": 2.2}, "mean_interband_ε2_from_800_to_2500_nm": 36}, "structure": {"cell": {"a": 3.683, "c": 10.807}, "sites": [["Zr", "2g", 0, 0, 0.3248], ["Ni", "1c", 0.5, 0.5, 0], ["Ni", "2e", 0, 0.5, 0.5], ["Ni", "2h", 0.5, 0.5, 0.328], ["Ni", "4i", 0, 0.5, 0.1535], ["Zn", "1a", 0, 0, 0]], "relaxed_in": "r²SCAN", "starting_structure": "a calculated one from the Alexandria database"}, "ground_state": {"method": "r²SCAN", "program": "dft", "energy_above_hull_meV_per_atom": 37, "magnetic_order": "ferromagnetic", "kind_of_order_is_decided_in_this_method": false}, "notes_on_the_results": {"notes": ["The free electrons' plasma energy is 2.77 eV (2.9 across c and 2.4 along c). The plasmon is given for light polarised across c, where the crystal conducts best. That polarisation's ε₁ first rises through zero at 0.44 eV, but with an ε₂ of 44 that is too damped to count as a plasmon. The lowest zero that is sharp, or has little loss, is the plasmon at 15.09 eV.", "Up to 8 eV, the mean ε₂ of the transitions between bands has a local peak of 53 at 1.5 eV. For light polarised across c, the ε₂ of the transitions between bands is already over 1 at 0.3 eV, the lowest energy that is looked at, so no onset is given. A clear window, in which it stays under 1 just above the plasmon, is looked for only where the plasmon lies under 5 eV.", "At 633 nm, depending on the polarisation, it reflects 64% across c and 68% along c, a contrast of 4 points.", "The absorption of a small sphere of it in water has no strong, clear peak between 0.5 and 5 eV, but rises to 69 μm² per μm³ by 5 eV. The sphere's plasmon needs ε₁ near −3.5 and a small ε₂.", "From 0.36 eV to 0.43 eV, ε₁ is negative for one polarisation and positive for another, and that is the widest of several such stretches. But to count as hyperbolic it has to be larger in size than ε₂ in both, and no such range is 0.05 eV wide. Within that stretch it comes nearest at 0.39 eV, where ε is −8.9 + 50i across c and 8.9 + 43i along c.", "The remaining notes are on the crystal's structure and ground state.", "The magnetic order is undecided, since the lowest states are too close to rank with confidence."]}, "run_times": {"this_property": ["r²SCAN single point with independent-particle optics (12 atoms, 784 k-points, 196-point k-mesh for the optics, 203 bands, k·p interpolation between the k-points, spin-polarised): 99 s on 16 vCPUs (Intel Xeon)."]}}